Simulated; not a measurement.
{"material": "ZrC on 3C-SiC(001)", "family": "contacts to silicon carbide", "design": {"semiconductor": "3C-SiC", "face": "(001)", "contact": "ZrC"}, "name": "ZrC on 3C-SiC(001)", "semiconductor": "3C-SiC", "semiconductor_face": "(001)", "contact": "ZrC", "contact_structure": "rock salt", "contact_space_group": "Fm-3m", "spin": "none, so any magnetic order is left out", "terminating_element": null, "segregated_element": null, "method": "Periodic cells of alternating semiconductor and contact, each with two interfaces and its own orientation of the contact, which takes the strain. The learned potential PET-MAD chose each cell's endings and arrangement. Our DFT code then relaxed all but the semiconductor's middle in r²SCAN (PAW, 480 eV). A barrier joins r²SCAN's Fermi level to the bulk's HSE06 band edges through the electrostatic potential in that middle, with spin–orbit coupling in the valence edge. It and the interface energy are means of the cell's two interfaces. The interface energy is against the bulk semiconductor and the strained contact, whose strain energy is the learned potential's, at the chemical potentials given, which are in the middle of any range that is left free, and against the pure element for any added atoms. That with no reservoir has each cell at the potentials that favour it least, of those that the two crystals allow. A relaxation has settled once its forces are under 0.12 eV/Å and the next step promises under 0.03 eV, or once they are under 0.35 eV/Å and two steps have gained under 0.03 eV.", "check_against_measurements": {"summary": "This method failed its comparison with measurements on such contacts. Against 8 published barriers of cleanly laid or reacted contacts on bare 6H-SiC, it was 0.39 eV off (root mean square), and 0.18 eV too high on average. Seven more, on oxygen-covered 3C-SiC, were 0.71 eV too low. Over all 15, the difference between two contacts was 0.51 eV off, which is worse than the 0.41 eV of predicting none, and had the right sign in only 12 of 23 pairs that differ by 0.2 eV or more. Most compounds, and interface energies, are unchecked. The calculated gaps are 0.11 to 0.14 eV under the measured ones in Hara's thesis (Kyoto University). So these values are this method's, and aren't known to be a real contact's.", "properties": {}}, "notes": ["every interface is clean and at 0 K; the search lets the outer 3 to 4 Å of each crystal mix, which for a reactive metal can take up most or all of the contact, as that may be only 11 Å thick", "the search is short and can miss the lowest arrangement, and the barriers have no image lowering or band bending", "the k-mesh is shifted to leave out the zone's centre, so states at a band's very edge aren't sampled; a negative barrier means that the Fermi level lies in the band, and its size is rough", "VASP supplied the band edges' small steps from the k-mesh to the true extrema, and the spin–orbit shift"], "caution": "Some of these results are doubtful; see the notes after them.", "electron_barrier_eV": 0.1, "hole_barrier_eV": 2.12, "hse06_band_gap_eV": 2.22, "interface_energy_J_per_m2": 2.76, "interface_energy_with_no_reservoir_J_per_m2": 3.07, "values_are": "means over the cells", "cells_without_a_result": 0, "barrier_standard_error_eV": 0.19, "barrier_standard_error_is": "from the 0.27 eV by which such a contact's cells usually scatter", "chemical_potentials_against_the_elements_eV": {"Si": -0.36, "C": -0.36, "Zr": -1.77}, "cells": [{"contact_face": "(100)", "contact_strains_percent": [3.3, 3.3], "area_angstrom2": 47.4, "formula": "C71Si50Zr24", "electron_barrier_eV": -0.01, "hole_barrier_eV": 2.23, "interface_energy_J_per_m2": 2.82, "k_mesh": [4, 4, 1], "largest_force_eV_per_angstrom": 0.038, "relaxation_settled": true, "thickest_mixed_layer_angstrom": 0.0, "contact_atoms": 48, "contact_atoms_over_3.6_angstrom_from_the_semiconductors": 32, "structure_from_the_learned_potential": {"lattice_angstrom": [[3.079, 6.157, 0.0], [-6.157, 3.079, 0.0], [-0.756, 3.055, 35.591]], "species": ["C", "Zr", "Zr", "C", "C", "Zr", "Zr", "C", "Zr", "Zr", "Zr", "Zr", "C", "C", "C", "C", "Si", "Si", "Si", "Si", "Si", "C", "C", "C", "C", "C", "Si", "Si", "Si", "Si", "Si", "C", "C", "C", "C", "C", "Si", "Si", "Si", "Si", "Si", "C", "C", "C", "C", "C", "Si", "Si", "Si", "Si", "Si", "C", "C", "C", "C", "C", "Si", "Si", "Si", "Si", "Si", "C", "C", "C", "C", "C", "Si", "Si", "Si", "Si", "Si", "C", "C", "C", "C", "C", "Si", "Si", "Si", "Si", "Si", "C", "C", "C", "C", "C", "Si", "Si", "Si", "Si", "Si", "C", "C", "C", "C", "C", "Si", "Si", "Si", "Si", "Si", "C", "C", "C", "C", "C", "Si", "Si", "Si", "Si", "Si", "C", "C", "C", "C", "C", "C", "Zr", "Zr", "Zr", "Zr", "Zr", "Zr", "C", "C", "Zr", "Zr", "C", "C", "Zr", "C", "Zr", "C", "Zr", "C", "Zr", "C", "Zr", "C", "Zr", "C", "Zr", "C", "Zr", "C"], "cartesian_positions_angstrom": [[-0.005, 7.701, -14.793], [-2.296, 6.941, -14.779], [-0.793, 2.31, -14.778], [-1.545, 4.624, -14.704], [-4.623, 6.163, -14.7], [-3.862, 3.879, -14.765], [0.771, 5.372, -14.765], [-3.083, 9.241, -14.671], [-3.082, 1.544, -12.63], [1.536, 3.082, -12.525], [-1.545, 4.624, -12.501], [-0.005, 0.005, -12.492], [0.851, 5.298, -12.319], [-3.936, 3.947, -12.319], [-0.878, 2.214, -12.132], [-2.206, 7.037, -12.129], [0.888, 4.817, -10.446], [-3.966, 4.425, -10.445], [-1.68, 1.69, -10.376], [-1.399, 7.557, -10.375], [-1.534, 4.622, -9.905], [1.538, 3.083, -9.524], [1.516, 6.226, -9.341], [-4.595, 3.018, -9.338], [-1.543, 2.995, -9.078], [-1.537, 6.25, -9.08], [-6.158, 3.082, -8.25], [0.064, 3.019, -8.206], [-3.144, 6.226, -8.204], [-3.11, 3.04, -8.103], [0.031, 6.205, -8.103], [0.038, 4.599, -7.112], [-3.118, 4.644, -7.112], [0.033, 1.51, -7.104], [-3.113, 7.734, -7.102], [-3.079, 1.544, -7.004], [-1.539, 4.621, -6.023], [-4.618, 4.612, -5.983], [1.539, 4.628, -5.982], [-1.514, 1.546, -5.979], [-1.564, 7.696, -5.979], [-4.621, 3.077, -4.896], [1.539, 3.08, -4.903], [1.542, 6.163, -4.896], [-1.533, 3.092, -4.913], [-1.546, 6.149, -4.912], [0.0, 6.157, -3.81], [-3.079, 3.079, -3.81], [-3.079, 6.157, -3.81], [0.0, 0.0, -3.81], [0.0, 3.079, -3.81], [-3.079, 1.539, -2.721], [-3.079, 4.618, -2.721], [-3.079, 7.696, -2.721], [0.0, 1.539, -2.721], [0.0, 4.618, -2.721], [1.539, 4.618, -1.633], [-1.539, 1.539, -1.633], [-1.539, 4.618, -1.633], [-1.539, 7.696, -1.633], [-4.618, 4.618, -1.633], [1.539, 6.157, -0.544], [-1.539, 3.079, -0.544], [-1.539, 6.157, -0.544], [-4.618, 3.079, -0.544], [1.539, 3.079, -0.544], [-3.079, 6.157, 0.544], [0.0, 0.0, 0.544], [0.0, 3.079, 0.544], [0.0, 6.157, 0.544], [-3.079, 3.079, 0.544], [-3.079, 7.696, 1.633], [0.0, 1.539, 1.633], [0.0, 4.618, 1.633], [-3.079, 1.539, 1.633], [-3.079, 4.618, 1.633], [-1.539, 4.618, 2.721], [-1.539, 7.696, 2.721], [-4.618, 4.618, 2.721], [1.539, 4.618, 2.721], [-1.539, 1.539, 2.721], [-1.539, 6.157, 3.81], [-4.618, 3.079, 3.81], [1.539, 3.079, 3.81], [1.539, 6.157, 3.81], [-1.539, 3.079, 3.81], [-0.002, 3.081, 4.885], [0.003, 6.15, 4.885], [-3.075, 3.089, 4.902], [-3.078, 6.156, 4.902], [-0.003, -0.014, 4.902], [0.002, 1.543, 5.967], [-0.001, 7.688, 5.967], [-0.0, 4.616, 5.986], [-3.046, 4.638, 6.021], [-3.11, 7.672, 6.022], [-1.539, 1.535, 7.031], [-4.622, 4.646, 7.047], [-1.534, 7.661, 7.046], [-1.477, 4.625, 7.123], [1.478, 4.602, 7.124], [-4.617, 3.075, 8.031], [-1.505, 3.054, 8.162], [1.504, 6.172, 8.161], [-1.467, 6.166, 8.252], [1.467, 3.062, 8.254], [-6.13, 3.123, 9.078], [-3.105, 3.026, 9.08], [-3.076, 6.154, 9.206], [-0.138, 2.664, 9.432], [0.14, 6.561, 9.432], [-2.978, 7.755, 10.278], [-3.179, 4.554, 10.28], [0.65, 6.184, 11.313], [-0.642, 3.037, 11.314], [-2.297, 7.681, 11.577], [-3.848, 4.619, 11.583], [-0.045, 0.734, 11.666], [-3.032, 2.329, 11.668], [-1.481, 5.348, 11.689], [1.491, 3.868, 11.691], [-2.305, 7.69, 13.879], [-3.843, 4.607, 13.877], [-0.017, 0.769, 13.872], [-3.055, 2.289, 13.872], [0.762, 6.162, 13.941], [-0.758, 3.055, 13.944], [1.528, 3.857, 13.875], [-1.52, 5.359, 13.877], [-1.546, 5.38, 16.215], [-3.842, 4.605, 16.192], [1.555, 3.836, 16.214], [-0.766, 3.064, 16.191], [-3.082, 2.304, 16.22], [-2.306, 7.685, 16.204], [0.013, 0.751, 16.22], [0.776, 6.146, 16.184], [-0.763, 3.067, 18.526], [-3.067, 2.286, 18.55], [-3.842, 4.606, 18.512], [0.003, 0.756, 18.564], [0.776, 6.144, 18.525], [-1.529, 5.37, 18.565], [-2.303, 7.683, 18.524], [1.541, 3.841, 18.551]]}, "structure_relaxed_in_r2scan": {"lattice_angstrom": [[3.079, 6.157, 0.0], [-6.157, 3.079, 0.0], [-0.758, 3.066, 35.606]], "species": ["C", "Zr", "Zr", "C", "C", "Zr", "Zr", "C", "Zr", "Zr", "Zr", "Zr", "C", "C", "C", "C", "Si", "Si", "Si", "Si", "Si", "C", "C", "C", "C", "C", "Si", "Si", "Si", "Si", "Si", "C", "C", "C", "C", "C", "Si", "Si", "Si", "Si", "Si", "C", "C", "C", "C", "C", "Si", "Si", "Si", "Si", "Si", "C", "C", "C", "C", "C", "Si", "Si", "Si", "Si", "Si", "C", "C", "C", "C", "C", "Si", "Si", "Si", "Si", "Si", "C", "C", "C", "C", "C", "Si", "Si", "Si", "Si", "Si", "C", "C", "C", "C", "C", "Si", "Si", "Si", "Si", "Si", "C", "C", "C", "C", "C", "Si", "Si", "Si", "Si", "Si", "C", "C", "C", "C", "C", "Si", "Si", "Si", "Si", "Si", "C", "C", "C", "C", "C", "C", "Zr", "Zr", "Zr", "Zr", "Zr", "Zr", "C", "C", "Zr", "Zr", "C", "C", "Zr", "C", "Zr", "C", "Zr", "C", "Zr", "C", "Zr", "C", "Zr", "C", "Zr", "C", "Zr", "C"], "cartesian_positions_angstrom": [[-0.004, 7.694, -14.807], [-2.247, 6.949, -14.769], [-0.838, 2.295, -14.761], [-1.554, 4.627, -14.73], [-4.624, 6.161, -14.705], [-3.848, 3.872, -14.773], [0.759, 5.375, -14.771], [-3.08, 9.239, -14.67], [-3.082, 1.549, -12.587], [1.53, 3.083, -12.571], [-1.545, 4.621, -12.524], [-0.005, 0.004, -12.515], [0.848, 5.289, -12.291], [-3.933, 3.954, -12.292], [-0.852, 2.223, -12.128], [-2.235, 7.022, -12.118], [0.914, 4.802, -10.431], [-3.999, 4.438, -10.434], [-1.652, 1.693, -10.382], [-1.432, 7.543, -10.381], [-1.533, 4.62, -9.934], [1.54, 3.079, -9.496], [1.524, 6.227, -9.333], [-4.601, 3.012, -9.333], [-1.544, 3.002, -9.08], [-1.537, 6.236, -9.077], [-6.157, 3.08, -8.244], [0.06, 3.016, -8.196], [-3.139, 6.222, -8.195], [-3.108, 3.033, -8.106], [0.029, 6.205, -8.106], [0.039, 4.602, -7.107], [-3.117, 4.635, -7.106], [0.029, 1.508, -7.089], [-3.108, 7.73, -7.09], [-3.079, 1.54, -7.002], [-1.539, 4.618, -6.023], [-4.618, 4.609, -5.981], [1.54, 4.628, -5.982], [-1.517, 1.544, -5.977], [-1.562, 7.692, -5.977], [-4.62, 3.075, -4.892], [1.539, 3.079, -4.9], [1.541, 6.162, -4.892], [-1.533, 3.089, -4.908], [-1.546, 6.146, -4.908], [0.0, 6.157, -3.81], [-3.079, 3.079, -3.81], [-3.079, 6.157, -3.81], [0.0, 0.0, -3.81], [0.0, 3.079, -3.81], [-3.079, 1.539, -2.721], [-3.079, 4.618, -2.721], [-3.079, 7.696, -2.721], [0.0, 1.539, -2.721], [0.0, 4.618, -2.721], [1.539, 4.618, -1.633], [-1.539, 1.539, -1.633], [-1.539, 4.618, -1.633], [-1.539, 7.696, -1.633], [-4.618, 4.618, -1.633], [1.539, 6.157, -0.544], [-1.539, 3.079, -0.544], [-1.539, 6.157, -0.544], [-4.618, 3.079, -0.544], [1.539, 3.079, -0.544], [-3.079, 6.157, 0.544], [0.0, 0.0, 0.544], [0.0, 3.079, 0.544], [0.0, 6.157, 0.544], [-3.079, 3.079, 0.544], [-3.079, 7.696, 1.633], [0.0, 1.539, 1.633], [0.0, 4.618, 1.633], [-3.079, 1.539, 1.633], [-3.079, 4.618, 1.633], [-1.539, 4.618, 2.721], [-1.539, 7.696, 2.721], [-4.618, 4.618, 2.721], [1.539, 4.618, 2.721], [-1.539, 1.539, 2.721], [-1.539, 6.157, 3.81], [-4.618, 3.079, 3.81], [1.539, 3.079, 3.81], [1.539, 6.157, 3.81], [-1.539, 3.079, 3.81], [-0.002, 3.083, 4.889], [0.002, 6.152, 4.889], [-3.075, 3.089, 4.905], [-3.078, 6.157, 4.905], [-0.003, -0.011, 4.905], [0.002, 1.545, 5.965], [-0.002, 7.69, 5.965], [-0.001, 4.617, 5.98], [-3.047, 4.637, 6.016], [-3.109, 7.676, 6.016], [-1.539, 1.538, 7.034], [-4.62, 4.647, 7.052], [-1.537, 7.665, 7.053], [-1.478, 4.631, 7.126], [1.477, 4.603, 7.124], [-4.617, 3.077, 8.036], [-1.504, 3.056, 8.155], [1.505, 6.178, 8.155], [-1.471, 6.168, 8.246], [1.47, 3.066, 8.242], [-6.133, 3.116, 9.083], [-3.1, 3.036, 9.085], [-3.081, 6.156, 9.215], [-0.132, 2.663, 9.424], [0.133, 6.571, 9.424], [-3.012, 7.754, 10.281], [-3.15, 4.558, 10.282], [0.618, 6.192, 11.313], [-0.613, 3.034, 11.313], [-2.296, 7.706, 11.581], [-3.846, 4.601, 11.592], [-0.037, 0.734, 11.678], [-3.036, 2.328, 11.679], [-1.497, 5.37, 11.702], [1.506, 3.848, 11.701], [-2.327, 7.709, 13.899], [-3.823, 4.593, 13.899], [-0.0, 0.77, 13.889], [-3.068, 2.287, 13.894], [0.76, 6.17, 13.958], [-0.758, 3.047, 13.945], [1.527, 3.869, 13.889], [-1.518, 5.352, 13.888], [-1.554, 5.373, 16.241], [-3.826, 4.606, 16.201], [1.555, 3.844, 16.232], [-0.76, 3.07, 16.21], [-3.074, 2.301, 16.231], [-2.328, 7.691, 16.218], [0.011, 0.762, 16.24], [0.771, 6.151, 16.2], [-0.764, 3.069, 18.524], [-3.064, 2.281, 18.57], [-3.843, 4.608, 18.54], [0.001, 0.77, 18.573], [0.771, 6.15, 18.535], [-1.528, 5.365, 18.569], [-2.298, 7.689, 18.528], [1.53, 3.864, 18.569]]}}, {"contact_face": "(311)", "contact_strains_percent": [6.7, -3.5], "area_angstrom2": 56.9, "formula": "C77Si60Zr26", "electron_barrier_eV": 0.21, "hole_barrier_eV": 2.01, "interface_energy_J_per_m2": 2.69, "rough_electron_barriers_at_the_semiconductors_upper_and_lower_faces_from_the_field_in_its_middle_eV": [-0.11, 0.53], "k_mesh": [6, 4, 1], "largest_force_eV_per_angstrom": 0.083, "relaxation_settled": true, "thickest_mixed_layer_angstrom": 0.3, "contact_atoms": 49, "contact_atoms_over_3.6_angstrom_from_the_semiconductors": 27, "structure_from_the_learned_potential": {"lattice_angstrom": [[-6.157, 0.0, 0.0], [-3.079, -9.236, 0.0], [-3.781, -4.394, 33.25]], "species": ["Zr", "Zr", "Zr", "C", "C", "C", "Zr", "Zr", "Zr", "C", "C", "C", "Zr", "Zr", "Zr", "Si", "Si", "Si", "Si", "Si", "C", "C", "C", "C", "C", "C", "Si", "Si", "Si", "Si", "Si", "Si", "C", "C", "C", "C", "C", "C", "Si", "Si", "Si", "Si", "Si", "Si", "C", "C", "C", "C", "C", "C", "Si", "Si", "Si", "Si", "Si", "Si", "C", "C", "C", "C", "C", "C", "Si", "Si", "Si", "Si", "Si", "Si", "C", "C", "C", "C", "C", "C", "Si", "Si", "Si", "Si", "Si", "Si", "C", "C", "C", "C", "C", "C", "Si", "Si", "Si", "Si", "Si", "Si", "C", "C", "C", "C", "C", "C", "Si", "Si", "Si", "Si", "Si", "Si", "C", "C", "C", "C", "C", "C", "Si", "Si", "Si", "Si", "Si", "Si", "C", "C", "C", "C", "C", "C", "Si", "Si", "Si", "Si", "Si", "Si", "Zr", "Zr", "Si", "C", "C", "Zr", "Zr", "Zr", "C", "C", "C", "Zr", "Zr", "Zr", "C", "C", "C", "Zr", "Zr", "Zr", "C", "C", "C", "Zr", "Zr", "Zr", "C", "C", "C", "Zr", "Zr", "Zr", "C", "C", "C"], "cartesian_positions_angstrom": [[-5.218, -4.588, -14.355], [-6.257, -1.509, -14.328], [-4.166, -7.652, -14.268], [-3.124, -5.72, -13.553], [-8.268, -8.819, -13.525], [-4.228, -2.668, -13.481], [-2.17, -3.763, -13.004], [-7.212, -6.837, -12.927], [-3.137, -0.705, -12.891], [-1.158, -1.752, -12.099], [-4.958, -7.853, -12.074], [-6.368, -4.939, -11.932], [-3.102, -9.078, -11.572], [-5.513, -2.987, -11.571], [-4.161, -5.798, -11.499], [-7.678, -4.716, -10.457], [-1.837, -1.624, -10.335], [-5.204, -7.798, -10.193], [-4.176, -1.35, -10.166], [-7.489, -7.582, -10.16], [-4.588, -3.009, -9.366], [-1.491, -3.143, -9.328], [-4.634, -6.265, -9.283], [-1.536, -0.072, -9.262], [-7.696, -6.062, -9.162], [-7.745, -9.143, -9.145], [-3.092, -3.126, -8.244], [-6.1, -3.067, -8.241], [-3.132, -6.161, -8.195], [-6.11, -6.11, -8.165], [-3.115, -9.23, -8.118], [-6.159, -9.226, -8.092], [-3.103, -4.62, -7.102], [-6.129, -4.576, -7.096], [-3.075, -1.574, -7.093], [-6.162, -1.552, -7.091], [-3.095, -7.686, -7.066], [-6.151, -7.672, -7.054], [-1.538, -4.611, -6.018], [-4.619, -1.55, -5.994], [-1.54, -1.558, -5.991], [-4.614, -4.601, -5.985], [-7.703, -7.689, -5.984], [-4.618, -7.686, -5.967], [-1.541, -3.087, -4.904], [-1.54, -0.007, -4.902], [-4.617, -3.073, -4.892], [-4.618, -0.002, -4.906], [-7.696, -6.147, -4.908], [-4.618, -6.144, -4.893], [-6.157, -6.157, -3.81], [-6.157, -3.079, -3.81], [-3.079, -6.157, -3.81], [-3.079, -3.079, -3.81], [-3.079, 0.0, -3.81], [0.0, 0.0, -3.81], [-6.157, -4.618, -2.721], [-6.157, -1.539, -2.721], [-3.079, -4.618, -2.721], [-3.079, -1.539, -2.721], [-6.157, -7.696, -2.721], [-3.079, -7.696, -2.721], [-4.618, -7.696, -1.633], [-4.618, -4.618, -1.633], [-7.696, -7.696, -1.633], [-1.539, -4.618, -1.633], [-1.539, -1.539, -1.633], [-4.618, -1.539, -1.633], [-4.618, -6.157, -0.544], [-4.618, -3.079, -0.544], [-7.696, -6.157, -0.544], [-1.539, -3.079, -0.544], [-1.539, 0.0, -0.544], [-4.618, 0.0, -0.544], [-3.079, -9.236, 0.544], [-3.079, -6.157, 0.544], [-6.157, -9.236, 0.544], [-6.157, -6.157, 0.544], [-6.157, -3.079, 0.544], [-3.079, -3.079, 0.544], [-3.079, -7.696, 1.633], [-3.079, -4.618, 1.633], [-6.157, -7.696, 1.633], [-6.157, -4.618, 1.633], [-6.157, -1.539, 1.633], [-3.079, -1.539, 1.633], [-4.618, -1.539, 2.721], [-7.696, -7.696, 2.721], [-1.539, -1.539, 2.721], [-4.618, -7.696, 2.721], [-4.618, -4.618, 2.721], [-1.539, -4.618, 2.721], [-7.696, -9.236, 3.81], [-7.696, -6.157, 3.81], [-4.618, -9.236, 3.81], [-4.618, -6.157, 3.81], [-4.618, -3.079, 3.81], [-1.539, -3.079, 3.81], [-3.069, -3.085, 4.884], [-6.15, -9.221, 4.896], [-6.164, -3.088, 4.886], [-3.084, -9.229, 4.892], [-3.079, -6.168, 4.89], [-6.159, -6.168, 4.897], [-3.035, -1.53, 5.969], [-3.079, -4.635, 5.974], [-6.155, -1.539, 5.975], [-6.178, -4.633, 5.985], [-3.102, -7.698, 6.021], [-6.16, -7.69, 6.042], [-4.585, -1.55, 6.986], [-4.628, -4.657, 7.027], [-1.558, -4.626, 7.077], [-1.516, -1.536, 7.078], [-7.728, -7.673, 7.104], [-4.617, -7.693, 7.146], [-4.534, -3.092, 8.025], [-4.587, -0.036, 8.083], [-1.509, -3.068, 8.164], [-7.822, -6.134, 8.225], [-4.682, -6.14, 8.245], [-1.48, -0.024, 8.294], [-6.004, -3.088, 9.054], [-3.104, -3.306, 9.204], [-3.165, -0.173, 9.242], [-5.954, -0.266, 9.258], [-6.3, -6.11, 9.266], [-3.19, -5.705, 9.354], [-1.326, -1.838, 10.587], [-4.728, -7.852, 10.652], [-6.336, -4.474, 10.996], [-9.085, -9.189, 11.085], [-3.595, -6.076, 11.136], [-2.869, -4.101, 12.0], [-3.92, -0.868, 12.008], [-7.964, -7.116, 12.011], [-5.922, -8.206, 12.56], [-7.041, -5.13, 12.654], [-1.96, -2.057, 12.668], [-4.938, -6.219, 13.359], [-0.831, -0.116, 13.373], [-6.043, -3.161, 13.455], [-3.942, -4.28, 13.992], [-4.937, -1.193, 13.995], [-2.842, -7.356, 13.982], [-2.907, -2.32, 14.756], [-6.952, -8.476, 14.779], [-1.846, -5.402, 14.788], [-5.932, -6.504, 15.429], [-6.969, -3.432, 15.457], [-1.838, -0.347, 15.439], [-4.916, -4.542, 16.173], [-5.938, -1.462, 16.169], [-3.892, -7.622, 16.14], [-7.995, -8.733, 16.866], [-2.862, -5.658, 16.867], [-3.893, -2.584, 16.877], [-6.968, -6.76, 17.546], [-1.829, -3.693, 17.572], [-2.852, -0.621, 17.543], [-0.785, -1.728, 18.314], [-4.903, -7.889, 18.277], [-5.943, -4.817, 18.323]]}, "structure_relaxed_in_r2scan": {"lattice_angstrom": [[-6.157, 0.0, 0.0], [-3.079, -9.236, 0.0], [-3.808, -4.483, 33.337]], "species": ["Zr", "Zr", "Zr", "C", "C", "C", "Zr", "Zr", "Zr", "C", "C", "C", "Zr", "Zr", "Zr", "Si", "Si", "Si", "Si", "Si", "C", "C", "C", "C", "C", "C", "Si", "Si", "Si", "Si", "Si", "Si", "C", "C", "C", "C", "C", "C", "Si", "Si", "Si", "Si", "Si", "Si", "C", "C", "C", "C", "C", "C", "Si", "Si", "Si", "Si", "Si", "Si", "C", "C", "C", "C", "C", "C", "Si", "Si", "Si", "Si", "Si", "Si", "C", "C", "C", "C", "C", "C", "Si", "Si", "Si", "Si", "Si", "Si", "C", "C", "C", "C", "C", "C", "Si", "Si", "Si", "Si", "Si", "Si", "C", "C", "C", "C", "C", "C", "Si", "Si", "Si", "Si", "Si", "Si", "C", "C", "C", "C", "C", "C", "Si", "Si", "Si", "Si", "Si", "Si", "C", "C", "C", "C", "C", "C", "Si", "Si", "Si", "Si", "Si", "Si", "Zr", "Zr", "Si", "C", "C", "Zr", "Zr", "Zr", "C", "C", "C", "Zr", "Zr", "Zr", "C", "C", "C", "Zr", "Zr", "Zr", "C", "C", "C", "Zr", "Zr", "Zr", "C", "C", "C", "Zr", "Zr", "Zr", "C", "C", "C"], "cartesian_positions_angstrom": [[-5.219, -4.599, -14.355], [-6.256, -1.527, -14.345], [-4.175, -7.655, -14.29], [-3.14, -5.732, -13.558], [-8.277, -8.829, -13.527], [-4.236, -2.68, -13.462], [-2.176, -3.788, -13.018], [-7.196, -6.862, -12.942], [-3.122, -0.699, -12.916], [-1.17, -1.785, -12.098], [-5.028, -7.893, -12.1], [-6.386, -4.941, -11.953], [-3.125, -9.066, -11.633], [-5.502, -2.988, -11.596], [-4.21, -5.798, -11.52], [-7.734, -4.708, -10.455], [-1.852, -1.638, -10.334], [-5.234, -7.809, -10.196], [-4.212, -1.346, -10.174], [-7.533, -7.592, -10.159], [-4.598, -3.009, -9.374], [-1.506, -3.148, -9.325], [-4.641, -6.266, -9.308], [-1.533, -0.078, -9.274], [-7.705, -6.066, -9.171], [-7.722, -9.149, -9.116], [-3.105, -3.133, -8.246], [-6.112, -3.069, -8.247], [-3.139, -6.168, -8.201], [-6.12, -6.109, -8.175], [-3.11, -9.238, -8.121], [-6.154, -9.234, -8.074], [-3.108, -4.627, -7.1], [-6.13, -4.581, -7.094], [-3.071, -1.582, -7.086], [-6.165, -1.557, -7.085], [-3.093, -7.69, -7.065], [-6.145, -7.67, -7.053], [-1.542, -4.615, -6.022], [-4.621, -1.553, -5.994], [-1.538, -1.562, -5.989], [-4.618, -4.604, -5.988], [-7.702, -7.691, -5.988], [-4.615, -7.683, -5.968], [-1.541, -3.09, -4.9], [-1.539, -0.006, -4.899], [-4.618, -3.076, -4.89], [-4.617, -0.004, -4.903], [-7.696, -6.15, -4.907], [-4.618, -6.146, -4.889], [-6.157, -6.157, -3.81], [-6.157, -3.079, -3.81], [-3.079, -6.157, -3.81], [-3.079, -3.079, -3.81], [-3.079, 0.0, -3.81], [0.0, 0.0, -3.81], [-6.157, -4.618, -2.721], [-6.157, -1.539, -2.721], [-3.079, -4.618, -2.721], [-3.079, -1.539, -2.721], [-6.157, -7.696, -2.721], [-3.079, -7.696, -2.721], [-4.618, -7.696, -1.633], [-4.618, -4.618, -1.633], [-7.696, -7.696, -1.633], [-1.539, -4.618, -1.633], [-1.539, -1.539, -1.633], [-4.618, -1.539, -1.633], [-4.618, -6.157, -0.544], [-4.618, -3.079, -0.544], [-7.696, -6.157, -0.544], [-1.539, -3.079, -0.544], [-1.539, 0.0, -0.544], [-4.618, 0.0, -0.544], [-3.079, -9.236, 0.544], [-3.079, -6.157, 0.544], [-6.157, -9.236, 0.544], [-6.157, -6.157, 0.544], [-6.157, -3.079, 0.544], [-3.079, -3.079, 0.544], [-3.079, -7.696, 1.633], [-3.079, -4.618, 1.633], [-6.157, -7.696, 1.633], [-6.157, -4.618, 1.633], [-6.157, -1.539, 1.633], [-3.079, -1.539, 1.633], [-4.618, -1.539, 2.721], [-7.696, -7.696, 2.721], [-1.539, -1.539, 2.721], [-4.618, -7.696, 2.721], [-4.618, -4.618, 2.721], [-1.539, -4.618, 2.721], [-7.696, -9.236, 3.81], [-7.696, -6.157, 3.81], [-4.618, -9.236, 3.81], [-4.618, -6.157, 3.81], [-4.618, -3.079, 3.81], [-1.539, -3.079, 3.81], [-3.071, -3.086, 4.895], [-6.156, -9.219, 4.904], [-6.163, -3.088, 4.897], [-3.08, -9.232, 4.905], [-3.076, -6.17, 4.9], [-6.161, -6.172, 4.906], [-3.05, -1.525, 5.966], [-3.076, -4.636, 5.976], [-6.151, -1.54, 5.983], [-6.176, -4.635, 5.981], [-3.09, -7.698, 6.022], [-6.17, -7.693, 6.042], [-4.582, -1.554, 7.021], [-4.627, -4.659, 7.035], [-1.552, -4.641, 7.091], [-1.531, -1.534, 7.081], [-7.729, -7.685, 7.144], [-4.618, -7.689, 7.144], [-4.534, -3.11, 8.047], [-4.595, -0.05, 8.149], [-1.518, -3.074, 8.131], [-7.791, -6.143, 8.256], [-4.677, -6.14, 8.216], [-1.494, -0.006, 8.265], [-6.029, -3.001, 9.048], [-3.084, -3.342, 9.239], [-3.142, -0.128, 9.288], [-6.011, -0.372, 9.28], [-6.248, -6.141, 9.332], [-3.196, -5.74, 9.343], [-1.291, -1.942, 10.76], [-4.741, -7.935, 10.808], [-6.352, -4.435, 11.065], [-9.091, -9.269, 11.148], [-3.498, -6.185, 11.124], [-2.868, -4.215, 12.066], [-3.939, -0.993, 12.099], [-7.961, -7.217, 12.106], [-5.941, -8.308, 12.642], [-7.03, -5.242, 12.726], [-1.996, -2.133, 12.786], [-4.962, -6.33, 13.519], [-0.834, -0.224, 13.48], [-6.035, -3.286, 13.554], [-3.95, -4.374, 14.088], [-4.96, -1.292, 14.072], [-2.876, -7.451, 14.065], [-2.922, -2.42, 14.855], [-7.0, -8.582, 14.877], [-1.876, -5.496, 14.856], [-5.948, -6.612, 15.522], [-6.987, -3.534, 15.544], [-1.859, -0.448, 15.536], [-4.941, -4.64, 16.269], [-5.971, -1.563, 16.262], [-3.912, -7.726, 16.232], [-8.022, -8.828, 16.949], [-2.885, -5.761, 16.964], [-3.908, -2.682, 16.973], [-6.995, -6.864, 17.62], [-1.85, -3.795, 17.638], [-2.873, -0.728, 17.618], [-0.821, -1.828, 18.392], [-4.938, -7.991, 18.366], [-5.966, -4.912, 18.401]]}}], "notes_on_the_results": {"notes": ["at electron barriers under 0.02 eV the Fermi level is inside r²SCAN's own conduction band, whose electrons may hold the barrier up", "the search could add or remove atoms at the chemical potentials given, as if from a reservoir, and the interface energy includes what that gained; had the two crystals been their only source, with pure elements left over, the same cells would give 3.07 J/m², or less if those elements reacted in turn"]}, "run_times": ["structure search with the learned potential PET-MAD, 2 runs (145 to 163 atoms): 834 to 1,063 s each on 16 vCPUs (AMD EPYC).", "r²SCAN relaxation in our DFT code, 2 runs (145 to 163 atoms): 97 to 194 s each on 16 vCPUs (AMD EPYC, Intel Xeon).", "r²SCAN single point in our DFT code (145 atoms): 274 s on 16 vCPUs (AMD EPYC).", "r²SCAN single point in our DFT code (163 atoms): 186 s on 16 vCPUs (AMD EPYC)."]}